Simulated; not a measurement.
{"formula": "HfP2S6", "space_group": "R3", "property": "piezoelectric response", "method": {"name": "r²SCAN+rVV10, from the Berry phases and stresses of strained cells, the Born charges and the vibrations at Γ, at 0 K, with the response to a field in r²SCAN", "program": "dft", "known_error": "In our tests of r²SCAN on three crystals like wurtzite, d₃₃ was 2 to 20% from the measured one, and a soft crystal's coefficients, or those whose electrons' and atoms' parts largely cancel, can be much further off."}, "notes": ["The coefficients are the independent ones of one domain, in Voigt's notation, with x along a and y in the plane of a and b. e is for a held strain, and d for a free crystal. Both change sign in the inverted crystal.", "The values leave out spin–orbit coupling.", "The remaining notes are on the crystal's structure and ground state.", "The gap in r²SCAN+rVV10 is typically 20 to 30% too narrow, by our tests."], "caution": "Some of these results are doubtful; see the notes after them.", "values": {"largest_longitudinal_e_C_per_m2": 0.06, "largest_longitudinal_d_pC_per_N": 1.5, "largest_shear_d_pC_per_N": 2.9, "size_of_hydrostatic_d_pC_per_N": 0.0, "largest_longitudinal_g_mV_m_per_N": 17.0, "largest_thickness_coupling_k2_percent": 0.1, "largest_shear_thickness_coupling_k2_percent": 0.1, "largest_clamped_film_e31f_C_per_m2": 0.07, "largest_harvesting_figure_GPa": 0.05, "e_C_per_m2": {"e11": 0.0, "e14": 0.01, "e15": 0.02, "e22": 0.06, "e31": 0.0, "e33": 0.0}, "d_pC_per_N": {"d11": 0.0, "d14": 0.3, "d15": 1.9, "d22": 1.1, "d31": 0.0, "d33": 0.0}, "elastic_constants_GPa": {"C11": 70.3, "C12": 20.4, "C13": 1.9, "C33": 28.9, "C44": 7.6, "C14": -0.5, "C15": 2.5}}, "structure": {"cell": {"a": 6.117, "c": 19.374}, "sites": [["Hf", "3a", 0, 0, 0], ["P", "3a", 0, 0, 0.2765], ["P", "3a", 0, 0, 0.3893], ["S", "9b", -0.001, 0.3611, 0.751], ["S", "9b", 0.0008, 0.636, 0.5816]], "relaxed_in": "r²SCAN+rVV10", "starting_structure": "a calculated one from the Alexandria database"}, "ground_state": {"method": "r²SCAN+rVV10", "program": "dft", "energy_above_hull_meV_per_atom": 0, "magnetic_order": "none"}, "notes_on_the_results": {"notes": ["The longitudinal e is largest in size along (x, y, z) = (−0.03, 0.98, 0.17), at +0.06 C/m². Of that, +0.11 comes from the electrons with the atoms held, and −0.05 from the atoms' shifts.", "A plate's most nearly longitudinal thickness vibration has a coupling k² of up to 0.1%, with the plate's normal along (x, y, z) = (0.00, 0.90, 0.44). Along it, the static permittivity with the cell held is 9.7, and the stiffness against stretching is 53 GPa. A shear thickness vibration's k² is up to 0.1%, with the normal along (x, y, z) = (0.47, 0.88, 0.00). Its motion is along (x, y, z) = (0.88, −0.47, −0.04), with an e of 0.06 C/m² in size and a stiffness at zero field of 25.0 GPa. The static permittivity along that normal is 10.9.", "In a film that its substrate holds in the plane, the transverse coefficient e₃₁,f, which is the charge on its faces for a stretch in the plane, is up to 0.07 C/m² in size, with the film's normal along (x, y, z) = (0.00, 1.00, 0.06). With that normal, e₃₁,f is −0.07 C/m² for a stretch along (x, y, z) = (1.00, 0.00, 0.08), against 0.00 for one across that. Of the −0.07, −0.12 comes from the electrons with the atoms held, and +0.05 from the atoms' shifts, to which the vibration at 558 cm⁻¹ (62% P and 38% S, by kinetic energy) gives +0.35. The harvesting figure e₃₁,f²/ε is up to 0.05 GPa, with the normal along (x, y, z) = (0.00, 0.99, 0.14), where the film's relative permittivity is 10.8.", "In size, the largest longitudinal d is 1.5 pC/N, along (x, y, z) = (0.00, 0.93, 0.37). The largest voltage coefficient g of a plate with electrodes on its faces, which is d over the free crystal's permittivity, both along its normal, is 17.0 mV m/N, along (x, y, z) = (0.00, 0.87, 0.50). The largest shear coefficient of any cut is 2.9 pC/N in size, with the field along a, and the shear in a plane that contains the field. The hydrostatic coefficient, which is the polarisation that an equal pressure on all sides gives, is 0.0 pC/N in size. For a field along the polar axis, in whichever sense gives the larger result, the least of the three principal strain coefficients is 0.0 pC/N. That is no further from zero than its error of 0.8 pC/N, so its sign isn't settled.", "No total e here reaches 0.1 C/m², and two programs' values can differ by 0.02 C/m², so e and the figures that follow from it are rough."]}, "run_times": {"this_property": ["r²SCAN+rVV10 finite-difference Γ-point phonons with their ground state (9 atoms, 81 k-points): 52 s on 16 vCPUs (Intel Xeon).", "r²SCAN DFPT permittivity and Born charges with their ground state (9 atoms, 81 k-points, further k-points of its own for the field's response): 17 s on 16 vCPUs (Intel Xeon).", "r²SCAN+rVV10 single point with Berry-phase polarisation, 5 runs (9 atoms, 4×4×4 k-mesh): 13 to 23 s each on 4 vCPUs (Intel Xeon), summing to 1.8 min.", "Together these used 25 vCPU-minutes."]}}